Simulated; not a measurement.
{"formula": "Na2Cu2ZrS4", "space_group": "C2/m", "property": "point defect", "of": {"defect": "Na vacancy"}, "method": {"name": "r²SCAN supercell at one k-point, searched from several starting structures in PBEsol, corrected for its size, and set against HSE06's band edges", "program": "VASP 6.6.1, with our DFT code for the band edges and the permittivity, and pydefect 0.10.1 for the correction"}, "notes": ["The remaining notes are on the crystal's structure and ground state.", "r²SCAN puts Cu's and Ag's filled d levels too high, so such a compound's gap is typically 0.6 to 1.1 eV too narrow, and can close."], "caution": "Some of these results are doubtful; see the notes after them.", "structure": {"cell": {"a": 13.676, "b": 3.728, "c": 7.068, "beta": 112.45}, "sites": [["Na", "4i", 0.138, 0, 0.5591], ["Cu", "4i", 0.32, 0, 0.0116], ["Zr", "2a", 0, 0, 0], ["S", "4i", 0.2045, 0, 0.2008], ["S", "4i", 0.4891, 0, 0.2469]], "relaxed_in": "r²SCAN", "starting_structure": "a calculated one from the Materials Project"}, "values": {"host_band_gap_eV": 0.73, "stable_charges": [0, -1], "further_charges_may_be_stable": true, "transition_levels": [{"charges": "0/-1", "above_valence_band_eV": null, "below_conduction_band_eV": null}], "formation_energy_with_fermi_level_at_valence_band_top_eV": {"0": null, "-1": 0.67}, "formation_energy_with_fermi_level_in_mid_gap_eV": 0.3, "growth_for_these_energies": {"favours_the_defect": "most", "chemical_potentials_from_elements_at_0_K_eV": {"Na": -1.91}, "in_equilibrium_with": ["solid NaCu₅S₃ from our own calculations", "solid Na₂ZrS₃ from the Materials Project", "solid NaCuZrS₃ from the Materials Project", "solid NaCu₂S₂ from Alexandria"]}, "opposite_growth": {"chemical_potentials_from_elements_at_0_K_eV": {"Na": -1.83}, "in_equilibrium_with": ["elemental Cu", "solid Na₂ZrS₃ from the Materials Project", "solid NaCuZrS₃ from the Materials Project"], "adds_to_formation_energy_eV": 0.08}}, "ground_state": {"method": "r²SCAN", "program": "our DFT code", "energy_above_hull_meV_per_atom": 1, "magnetic_order": "none"}, "notes_on_the_results": {"notes": ["Charges from +1 to −1 were calculated, in a supercell of 54 atoms whose images lie 9.5 Å apart. There, at one mean-value k-point, away from Γ, VASP relaxed six defect structures with PBEsol, and then, with r²SCAN, the best at each charge that the defect held. A relaxation stops, often at its first step in the second functional, once it is predicted to gain under 4 meV more in the first or 8 meV in the second, and that gain is counted. One that runs out of steps may have up to 50 meV left. The size correction (after Kumagai and Oba) uses a static permittivity of 12 to 33 by axis, from our DFT code's perturbation theory with r²SCAN. That functional gives this crystal a direct gap of only 0.11 eV, so the permittivity is a rough one, from a coarse k-mesh that avoids the points of high symmetry.", "Aligned by the mean electrostatic potential, HSE06's valence-band top lies 0.56 eV below r²SCAN's, and its conduction-band bottom 0.06 eV above r²SCAN's, whose gap is 0.11 eV with the supercell's settings. Unless it is said below, a deep level stays put while those edges move, so its depth changes by that edge's shift.", "The level (0/−1) isn't settled: at a charge of 0, not every starting structure settled in the search for a distortion that traps its hole. It isn't known whether the defect can turn positive.", "At a charge of −1, its 7 nearest S (at first 2.86 to 3.19 Å away) move by under 0.05 Å on average, and its 3 nearest Cu (at first 3.22 to 3.42 Å away) move by under 0.05 Å on average.", "These further numbers aren't settled. With a calculated band mass of 0.72 free-electron masses, a hydrogen-like model would bind the hole at a charge of 0 by roughly 0.02 eV.", "These numbers aren't settled, and are only for information. With the Fermi level at the valence-band top, the formation energy came out at 0.65 eV or less at a charge of 0. A bound isn't a run's energy, but that of the next charge with a weakly bound carrier added.", "With the Fermi level less than 0.06 eV below the conduction-band bottom its energy is below zero, so it would form until it had pushed the Fermi level back."], "on_the_method": {"known_error": "This sort of defect wasn't checked systematically, but donors' levels deeper than 0.1 eV were 0.4 eV from measured ones on average, and anion vacancies' 0.6 eV; formation energies were 0.5 eV off for Schottky and Frenkel pairs, nearly all in halides, and a like calculation of neutral oxygen vacancies was 0.8 eV off."}}, "run_times": {"this_property": ["Our DFT code, r²SCAN single point (9 atoms, 60 k-points): 8 s on 4 vCPUs (Intel Xeon).", "Our DFT code, HSE06 single point with band energies, 2 runs (9 atoms, 108 k-points): 36 s (bands at 1 k-point) and 93 s (bands at 5 k-points) on 16 vCPUs.", "Our DFT code, HSE06 single point (9 atoms, 108 k-points): 43 s on 16 vCPUs (Intel Xeon).", "Our DFT code, r²SCAN single point with band energies (9 atoms, 108 k-points, bands at 4 k-points): 11 s on 4 vCPUs (Intel Xeon).", "Our DFT code, r²SCAN DFPT permittivity and Born charges with their ground state (9 atoms, 60 k-points): 48 s on 16 vCPUs (AMD EPYC).", "Our DFT code, r²SCAN DFPT Γ-point phonons with their ground state (9 atoms, 60 k-points): 7.0 min on 16 vCPUs (Intel Xeon).", "pydefect, finite-size charge corrections, 5 runs: 3 to 4 s each on 4 vCPUs, summing to 18 s.", "Its runs, timed or not, include those on the perfect crystal, and any on an element, but not those behind its hull of competing phases."]}}